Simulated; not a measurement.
{"formula": "LiBaCeTe3", "space_group": "Cmcm", "property": "Bader charges", "method": {"name": "r²SCAN+rVV10, with Bader's analysis of the density", "program": "our DFT code", "known_error": "In our tests on over 100 crystals, our DFT code's and VASP's mean charges of an element differed by 0.01 e in the median, and by about 0.3 e at most, in perchlorates, where our DFT code's match a calculation with all the electrons."}, "notes": ["Sites are numbered by element in the order of the structure's list, and are given only where an element's atoms differ by 0.05 e or more.", "A Bader charge is not an oxidation state: in a salt it's usually smaller, and in an alloy it also counts how the atoms share the space.", "Our own script averages the atoms' charges, and gives any maximum of the density on a bond between two like atoms of a non-metal or metalloid to those atoms.", "The values leave out spin–orbit coupling.", "The remaining notes are on the crystal's structure and ground state.", "r²SCAN leaves the 4f electron of trivalent Ce at the Fermi level, which can make an insulator a metal. A partly filled 4f shell has several states in r²SCAN, and a calculation can end in one that is up to 0.1 eV per atom above the lowest.", "Beside the open 4f shell of trivalent Ce, Eu or Yb, the gap in r²SCAN+rVV10 usually opens at the 4f levels, and was 4 to 8 times too narrow in our tests on five oxides.", "r²SCAN+rVV10 can choose the wrong magnetic order, or give one to a crystal that really has none."], "values": {"mean_charges_e": {"Li": 0.87, "Ba": 1.44, "Ce": 1.69, "Te": -1.33}, "charges_of_unlike_sites_e": {"Te1": -1.38, "Te2": -1.31}, "mean_basin_volumes_Å3": {"Li": 3.9, "Ba": 29.4, "Ce": 22.6, "Te": 49.2}}, "structure": {"cell": {"a": 4.629, "b": 14.901, "c": 11.8}, "sites": [["Li", "4c", 0, 0.4724, 0.25], ["Ba", "4c", 0, 0.75, 0.25], ["Ce", "4a", 0, 0, 0], ["Te", "4c", 0, 0.0757, 0.25], ["Te", "8f", 0, 0.3604, 0.0641]], "relaxed_in": "r²SCAN+rVV10", "starting_structure": "a calculated one from the Open Quantum Materials Database"}, "ground_state": {"method": "r²SCAN+rVV10", "program": "our DFT code", "energy_above_hull_meV_per_atom": 0, "magnetic_order": "antiferromagnetic"}, "run_times": {"this_property": ["Our DFT code, r²SCAN+rVV10 single point with Bader charges (24 atoms, 48 k-points, spin-polarised): 1.9 min on 16 vCPUs (Intel Xeon)."]}}